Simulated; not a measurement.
{"formula": "RbGa3S5", "space_group": "P2_1/c", "property": "relaxed structure and formation energy", "method": {"name": "r²SCAN+rVV10", "program": "dft"}, "notes": ["A learned potential took the relaxation's first steps, and DFT finished it. No distortion of lower symmetry was looked for, except any that an order of spins or orbitals brings, so the crystal may be unstable against one.", "The hull is built from a list of measured and predicted phases of these elements, in the same method. Most of those were relaxed by a learned potential and then loosely by DFT, which in a few left the potential's cell as it was.", "A label such as Ga1 counts that element's sites, in the structure's order.", "The formation energy is relative to bcc Rb, α-Ga and orthorhombic S₈.", "The gap in r²SCAN+rVV10 is typically 20 to 30% too narrow, by our tests."], "structure": {"cell": {"a": 7.129, "b": 12.661, "c": 10.056, "beta": 101.97}, "sites": [["Rb", "4e", 0.1598, 0.1093, 0.4071], ["Ga", "4e", 0.2043, 0.0833, 0.8994], ["Ga", "4e", 0.2854, 0.666, 0.6243], ["Ga", "4e", 0.442, 0.6011, 0.2994], ["S", "4e", 0.057, 0.6405, 0.7461], ["S", "4e", 0.1868, 0.5999, 0.4079], ["S", "4e", 0.2814, 0.17, 0.0949], ["S", "4e", 0.3461, 0.6624, 0.0876], ["S", "4e", 0.4372, 0.0821, 0.7636]], "relaxed_in": "r²SCAN+rVV10", "before_relaxation": {"source": "a calculated one from the Materials Project", "space_group": "P2_1/c", "cell": {"a": 7.181, "b": 12.768, "c": 10.37, "beta": 103.38}, "sites": [["Rb", "4e", 0.164, 0.1134, 0.3985], ["Ga", "4e", 0.2007, 0.0796, 0.9001], ["Ga", "4e", 0.2905, 0.6642, 0.624], ["Ga", "4e", 0.4402, 0.602, 0.3036], ["S", "4e", 0.067, 0.6345, 0.741], ["S", "4e", 0.1902, 0.6024, 0.4099], ["S", "4e", 0.2816, 0.1683, 0.0893], ["S", "4e", 0.3449, 0.6637, 0.0965], ["S", "4e", 0.4286, 0.0802, 0.7682]]}}, "values": {"formation_energy_eV_per_atom": -1.028, "energy_above_hull_meV_per_atom": 0, "cohesive_energy_eV_per_atom": 3.84, "band_gap_eV": 3.13, "gap_is_direct": true, "least_direct_gap_eV": 3.13, "density_g_per_cm3": 3.4, "volume_Å3_per_atom": 24.67, "magnetic_order": "none", "dimensions_of_bonding": 3, "is_polar": false, "nearest_neighbours_Å": {"Ga–S": 2.22, "Rb–S": 3.38}, "neighbours": {"Rb": "10 S at 3.38 to 4.12 Å and 2 Ga at 3.85 and 3.91 Å [1 more S at 4.37 Å]", "Ga1, Ga2 and Ga3": "4 S at 2.22 to 2.36 Å [GaS₄ tetrahedron, angles 94 to 119°]", "S1 and S4": "2 Ga at 2.24 to 2.26 Å (102 to 107° apart) and 3 Rb at 3.56 to 4.12 Å", "S2": "3 Ga (1 at 2.30, 1 at 2.31 and 1 at 2.33 Å) and 1 Rb at 3.59 Å", "S3": "2 Ga at 2.22 Å (105° apart) and 2 Rb at 3.38 and 3.51 Å", "S5": "3 Ga (1 at 2.32, 1 at 2.35 and 1 at 2.36 Å) and 1 Rb at 3.73 Å"}, "shortest_distances_of_other_pairs_Å": {"Ga–Ga": 3.17}, "lowest_mixture_of_other_formulas": [{"formula": "Ga2S3", "space_group": "Cc", "share_of_atoms": 0.556, "formation_energy_eV_per_atom": -0.816, "structure_is_from": "the Materials Project"}, {"formula": "RbGaS2", "space_group": "C2/c", "share_of_atoms": 0.444, "formation_energy_eV_per_atom": -1.26, "structure_is_from": "the Materials Project"}], "energy_above_that_mixture_meV_per_atom": -15}, "notes_on_the_results": {"notes": ["Through their 4 S, Ga1 and Ga3 each share an edge with 1 Ga, and corners with 4 Ga (Ga–S–Ga 102 to 113°). Through its 4 S, Ga2 shares corners with 6 Ga (Ga–S–Ga 102 to 113°). That count leaves out Rb.", "Learned potentials relaxed some other structures of this formula and put them higher, and DFT didn't calculate them. The nearest is in space group P2/m, and is estimated to lie about 100 meV per atom higher.", "The relaxed crystal is itself among the listed phases, one from the Materials Project, and the Materials Project or the COD lists a sample in its space group.", "No moments survive from a start with parallel spins.", "The band gap is direct, at Γ."], "on_the_method": {"known_error": "On compounds with a large volume per atom in our tests, it missed measured formation enthalpies by 0.06 eV per atom and volumes by 1.7% on average. Its competing phases and elements may have used any of our builds. Put on one zero, their energies agreed within 0.13 meV per atom in nine of ten, but about one magnetic run in fifty ended in another state."}}, "run_times": {"relaxation_and_ground_state": ["The learned potential PET-MAD, first guess at the structure, which DFT may not use (36 atoms): 21 s on 4 vCPUs (AMD EPYC).", "r²SCAN+rVV10 single point, 2 runs (36 atoms): 17 s (12 k-points, spin-polarised) and 19 s (48 k-points) on 16 vCPUs (AMD EPYC).", "r²SCAN+rVV10 relaxation (36 atoms, 12 k-points, 6 steps): 19 s on 16 vCPUs (AMD EPYC).", "r²SCAN+rVV10 single point with band energies, 2 runs (36 atoms, 12 k-points): 10 s (bands at 5 k-points) and 40 s (bands at 48 k-points) on 16 vCPUs (AMD EPYC).", "Together these used 29 vCPU-minutes."]}}